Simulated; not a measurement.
{"formula": "TlCoSbF6", "space_group": "P3", "property": "refractive index and optical absorption", "method": {"name": "r²SCAN+U by independent particles, moved to HSE06's gap, without excitons, local fields, phonons or spin–orbit coupling", "program": "dft", "known_error": "We have no test on magnets, and in our tests on 54 other crystals with direct gaps over 1.2 eV, it missed the refractive index measured below the gap by 3% on average."}, "notes": ["In a magnet one shift for all transitions is crude, and those within an ion's own shell, which colour many such crystals, are missing. If p, d or f levels of Tl and Sb form a band edge, spin–orbit coupling mixes them, which can brighten a weak or forbidden transition, though not one that parity forbids.", "The onsets share the error of HSE06's gap. In our tests on 44 magnetic insulators of 3d metals, HSE06 missed the measured gap, mostly an edge of absorption, by 0.7 eV on average, and was usually too wide.", "Coordinates of k are in the reciprocal axes of the conventional cell.", "The remaining notes are on the crystal's structure and ground state.", "In our tests on five chlorides and bromides, the gap in r²SCAN with a U was up to 1.5 eV too narrow. We have tested no fluoride, whose gap may be several eV too narrow.", "r²SCAN+U can choose the wrong magnetic order, or give one to a crystal that really has none."], "caution": "The crystal's structure or ground state is in some doubt; see the notes after the results.", "values": {"refractive_index_at_long_wavelengths": 1.68, "electronic_permittivity": 2.82, "refractive_index_at_589_nm": 1.71, "refractive_index_at_589_nm_by_polarisation": {"across c": 1.73, "along c": 1.67}, "birefringence_at_long_wavelengths": 0.056, "birefringence_at_589_nm": 0.063, "abbe_number": 34, "onset_of_direct_absorption_at_1_per_μm_eV": 4.84, "onset_above_band_gap_eV": 0.03, "onset_of_direct_absorption_at_10_per_μm_eV": 5.73, "direct_absorption_at_589_nm_per_μm": 0, "efficiency_of_an_ideal_solar_cell_0.5_μm_thick_by_direct_absorption_percent": 0.0}, "structure": {"cell": {"a": 5.772, "c": 5.363}, "sites": [["Tl", "1a", 0, 0, 0], ["Co", "1b", "1/3", "2/3", 0.4574], ["Sb", "1c", "2/3", "1/3", 0.525], ["F", "3d", 0.0651, 0.3396, 0.638], ["F", "3d", 0.4444, 0.4094, 0.2738]], "relaxed_in": "r²SCAN+U (U = 2.3 eV on Co)", "starting_structure": "a calculated one from the Alexandria database"}, "ground_state": {"method": "r²SCAN+U", "program": "dft", "energy_above_hull_meV_per_atom": 82, "magnetic_order": "ferromagnetic", "kind_of_order_is_decided_in_this_method": false}, "notes_on_the_results": {"notes": ["Every transition is moved up by 1.02 eV, which makes the least direct gap 4.84 eV, as in HSE06. The band gap in HSE06 is 4.81 eV, and without phonons nothing is absorbed between the two.", "The transition across r²SCAN+U's least direct gap, at a point near k = (0.33, 0.32, 0.12), is weak: its Kane energy 2|p|²/m is 0.07 eV, as a mean over polarisations (0.10 across c and 0.00 along c). The first transition at that point whose mean Kane energy is 1 eV or more lies 0.88 eV higher.", "The polarisations' onsets lie close together: their spread, from where one reaches 1 per μm to where all do, is 0.04 eV.", "Up to 12 eV, the mean ε₂, smoothed by 0.1 eV, has peaks of 3.6 at 6.7 eV and 3.1 at 8.9 eV.", "The remaining notes are on the crystal's structure and ground state.", "The crystal's relaxation began in space group P1 with 9 atoms in the primitive cell, and ended within 0.03 Å of the higher symmetry of space group P3.", "The magnetic order is undecided, since the lowest states are too close to rank with confidence.", "The gap depends on the order: in r²SCAN+U and on the same k-points, another state, with opposed spins and no net moment, has a gap that is 0.10 eV wider."]}, "run_times": {"this_property": ["HSE06 single point with band energies (9 atoms, 36 k-points, bands at 8 k-points, spin-polarised): 65 s on 16 vCPUs (Intel Xeon).", "r²SCAN+U single point with independent-particle optics (9 atoms, 288 k-points, 82 bands, k·p interpolation between the k-points, spin-polarised): 78 s on 16 vCPUs (AMD EPYC).", "r²SCAN+U single point with independent-particle optics (9 atoms, 288 k-points, 1 k-point for the optics, 23 empty bands, spin-polarised): 1.7 min on 16 vCPUs (Intel Xeon).", "Together these used 66 vCPU-minutes."]}}